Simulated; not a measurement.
{"formula": "C12H11CdN9O3", "space_group": "C2", "property": "Bader charges", "method": {"name": "r²SCAN+rVV10, with Bader's analysis of the density", "program": "our DFT code", "known_error": "In our tests on over 100 crystals, our DFT code's and VASP's mean charges of an element differed by 0.01 e in the median, and by about 0.3 e at most, in perchlorates, where our DFT code's match a calculation with all the electrons."}, "notes": ["Sites are numbered by element in the order of the structure's list, and are given only where an element's atoms differ by 0.05 e or more.", "A Bader charge is not an oxidation state: in a salt it's usually smaller, and in an alloy it also counts how the atoms share the space.", "Our own script averages the atoms' charges, and gives any maximum of the density on a bond between two like atoms of a non-metal or metalloid to those atoms.", "The remaining notes are on the crystal's structure and ground state.", "The gap in r²SCAN+rVV10 is typically 20 to 30% too narrow, by our tests."], "values": {"mean_charges_e": {"Cd": 1.4, "C": 0.88, "O": -1.22, "N": -1.29, "H": 0.29}, "charges_of_unlike_sites_e": {"C1": 0.02, "C2": -0.02, "C3": 0.6, "C4": 1.15, "C5": 1.81, "C6": 1.83, "C7": -0.01, "C8": 0.52, "C9": 1.16, "C10": 0.02, "C11": 1.77, "C12": 1.77, "O1": -1.14, "O2": -1.27, "O3": -1.24, "N1": -1.55, "N2": -0.75, "N3": -1.41, "N4": -1.33, "N5": -1.42, "N6": -0.82, "N7": -1.39, "N8": -1.39, "N9": -1.53, "H1": 0.12, "H2": 0.12, "H3": 0.12, "H4": 0.1, "H5": 0.1, "H6": 0.63, "H7": 0.08, "H8": 0.08, "H9": 0.65, "H10": 0.63, "H11": 0.59}, "mean_basin_volumes_Å3": {"Cd": 14.5, "C": 8.9, "O": 16.9, "N": 17.9, "H": 4.6}}, "structure": {"cell": {"a": 24.879, "b": 8.32, "c": 7.912, "beta": 105.01}, "sites": [["Cd", "4c", 0.1324, 0.0049, 0.2117], ["C", "4c", -0.0007, 0.6387, 0.2492], ["C", "4c", 0.0224, 0.4889, 0.2303], ["C", "4c", 0.0292, 0.7771, 0.231], ["C", "4c", 0.0538, 0.6534, 0.7095], ["C", "4c", 0.0672, 0.1322, 0.8167], ["C", "4c", 0.0731, 0.1311, 0.5305], ["C", "4c", 0.0736, 0.4832, 0.1909], ["C", "4c", 0.1003, 0.6263, 0.1746], ["C", "4c", 0.1292, 0.573, 0.6569], ["C", "4c", 0.1715, 0.4582, 0.6334], ["C", "4c", 0.2168, 0.3026, 0.1647], ["C", "4c", 0.2211, 0.8827, 0.9847], ["O", "4c", 0.0841, 0.5179, 0.7047], ["O", "4c", 0.1941, 0.8911, 0.4613], ["O", "4c", 0.2468, 0.1586, 0.6361], ["N", "4c", 0.0498, 0.1631, 0.6531], ["N", "4c", 0.078, 0.7807, 0.6698], ["N", "4c", 0.0764, 0.1161, 0.9686], ["N", "4c", 0.0786, 0.7701, 0.1958], ["N", "4c", 0.0898, 0.1137, 0.4065], ["N", "4c", 0.127, 0.7279, 0.6361], ["N", "4c", 0.1852, 0.869, 0.0537], ["N", "4c", 0.1947, 0.2156, 0.2411], ["N", "4c", 0.2383, 0.4116, 0.0855], ["H", "4c", 0.001, 0.3792, 0.2475], ["H", "4c", 0.0131, 0.8955, 0.2477], ["H", "4c", 0.0923, 0.3692, 0.1733], ["H", "4c", 0.1404, 0.6288, 0.1446], ["H", "4c", 0.1561, 0.3867, 0.5148], ["H", "4c", 0.1711, 0.8398, 0.5311], ["H", "4c", 0.1821, 0.3741, 0.7425], ["H", "4c", 0.2088, 0.5223, 0.6241], ["H", "4c", 0.217, 0.8041, 0.4298], ["H", "4c", 0.2277, 0.0691, 0.5648], ["H", "4c", 0.2417, 0.6155, 0.2467]], "relaxed_in": "r²SCAN+rVV10", "starting_structure": "a measured one from the Crystallography Open Database"}, "ground_state": {"method": "r²SCAN+rVV10", "program": "our DFT code", "energy_above_hull_meV_per_atom": 258, "magnetic_order": "none"}, "notes_on_the_results": {"notes": ["The basins leave out 3% of the cell, where the density is under 0.001 electrons per bohr³.", "The remaining notes are on the crystal's structure and ground state.", "Its volume ends 7% smaller than in the measured structure from which it began. The calculation leaves out thermal and zero-point expansion."]}, "run_times": {"this_property": ["Our DFT code, r²SCAN+rVV10 single point with Bader charges (72 atoms, 60 k-points): 87 s on 16 vCPUs (AMD EPYC)."]}}